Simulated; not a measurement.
{"formula": "CoRh4Pt5", "space_group": "Pmmm", "property": "orbital make-up of the electronic states", "method": {"name": "r²SCAN, with Löwdin's projections of the states", "program": "our DFT code", "known_error": "In our tests on 61 crystals, our DFT code and VASP agreed within 0.05 eV on a centre and 1 point on a share nine times in ten, but another choice of orbitals often changes a share by 10 to 60% of itself, and typically moves a centre by 0.1 eV, or by 0.3 for an early metal's d and 0.7 for a metal's p."}, "notes": ["Our DFT code projects the states on free atoms' orbitals, made orthogonal by Löwdin's method, and our own script averages over energy, so counts and shares are approximate.", "A shell's centre is the mean energy of the middle 80% of its filled states, over all its element's atoms, and its marks are the means around their 10% and 90% points. Its count includes its share of the bonds, so a formally empty shell has one too.", "Energies are from the Fermi level, and states are counted down to −12 eV. A shell may have gaps between its marks, so its centre is a mean and needn't be a level. Weight in a distant band can pull a mark far out, and the centre too.", "Densities of states are of both spins, and are converged to about 5%, except beside narrow peaks and in dips. Those at the Fermi level are averaged over about 0.1 eV, so beside a steep edge they take in its tail.", "The rest of the states lies in shells that aren't named, such as most elements' outer s, or in no orbital, as between the atoms. Most metals' empty p shells aren't projected on, so their neighbours' counts and shares take in part of that weight.", "These states are calculated without spin–orbit coupling, which would split Pt 5d.", "The remaining notes are on the crystal's structure and ground state.", "r²SCAN puts the magnetic metals Cr, Fe and Co too low in energy beside many of their compounds, so one that has been made can seem unstable, most of all where that element is among its competing phases.", "The magnetic orders were compared without spin–orbit coupling, which is strong on Rh, and can change which is lowest.", "r²SCAN can give a metal moments that are too large, or that the real one lacks, and can choose the wrong order."], "values": {"filled_shells": {"Co 3d": {"electrons_per_atom": 7.6, "centre_eV": -2.85, "lower_mark_eV": -5.2, "upper_mark_eV": -0.7}, "Rh 4d": {"electrons_per_atom": 8.2, "centre_eV": -2.81, "lower_mark_eV": -5.8, "upper_mark_eV": -0.5}, "Pt 5d": {"electrons_per_atom": 8.9, "centre_eV": -3.82, "lower_mark_eV": -6.1, "upper_mark_eV": -1.0}}, "states_at_the_fermi_level_per_eV_per_atom": 1.38, "mean_states_per_eV_per_atom_in_ranges_from_the_fermi_level": {"−1.5 to 0 eV": 1.24, "−0.3 to 0 eV": 1.28, "0 to 0.3 eV": 1.35, "0 to 1.5 eV": 0.84}, "shares_at_the_fermi_level_percent": {"Rh 4d": 52, "Pt 5d": 37, "Co 3d": 7, "the rest": 4}, "states_at_the_fermi_level_per_eV_per_atom_of_its_element": {"Co 3d": 1.02, "Rh 4d": 1.79, "Pt 5d": 1.01}}, "structure": {"cell": {"a": 2.723, "b": 3.869, "c": 13.623}, "sites": [["Co", "1a", 0, 0, 0], ["Rh", "2q", 0, 0, 0.1973], ["Rh", "2q", 0, 0, 0.3994], ["Pt", "1h", 0.5, 0.5, 0.5], ["Pt", "2t", 0.5, 0.5, 0.0964], ["Pt", "2t", 0.5, 0.5, 0.2972]], "relaxed_in": "r²SCAN", "starting_structure": "a calculated one from the Alexandria database"}, "ground_state": {"method": "r²SCAN", "program": "our DFT code", "energy_above_hull_meV_per_atom": 27, "magnetic_order": "antiferromagnetic"}, "notes_on_the_results": {"notes": ["Within 1.5 eV of the Fermi level the density of states, per eV and atom and averaged over about 0.1 eV, is highest (1.38) at +0.05 eV. Within 1.5 eV of the Fermi level it is lowest (0.27) at the upper end of that range."]}, "run_times": {"this_property": ["Our DFT code, r²SCAN single point with density of states (20 atoms, 351 k-points, 1,224-point k-mesh for the density of states, spin-polarised): 2.7 min on 16 vCPUs (AMD EPYC)."]}}